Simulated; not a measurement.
{"formula": "Rb3CuO2", "space_group": "P2_1/c", "property": "lattice thermal conductivity", "of": {"temperature_K": 600}, "method": {"name": "the phonons' Boltzmann equation with three-phonon, four-phonon and isotope scattering, and wave-like tunnelling between branches, on forces from r²SCAN", "program": "The DFT code, phono3py 4.13 and FourPhonon 1.3, with our own scripts for the force constants", "known_error": "In our tests near 300 K, some in PBEsol, crystals that were too anharmonic for this method or had imaginary modes came out at 0.3 to 4 times the measured value."}, "notes": ["An element's sites are numbered in the order in which the structure lists them.", "Wavevectors q are in the reciprocal axes of the conventional cell.", "The remaining notes are on the crystal's structure and ground state.", "r²SCAN puts Cu's and Ag's filled d levels too high, so such a compound's gap is typically 0.8 to 1.5 eV too narrow, and can close."], "caution": "Some of these results are doubtful; see the notes after them.", "values": {"conductivity_W_per_m_K": null}, "structure": {"cell": {"a": 6.723, "b": 9.668, "c": 9.404, "beta": 111.98}, "sites": [["Rb", "4e", 0.2368, 0.0228, 0.3749], ["Rb", "4e", 0.2542, 0.0338, 0.9954], ["Rb", "4e", 0.2579, 0.7084, 0.1872], ["Cu", "4e", 0.2093, 0.1796, 0.673], ["O", "4e", 0.0079, 0.699, 0.3786], ["O", "4e", 0.4311, 0.0619, 0.7224]], "relaxed_in": "r²SCAN", "starting_structure": "a measured one from the Crystallography Open Database"}, "ground_state": {"method": "r²SCAN", "program": "dft", "energy_above_hull_meV_per_atom": 0, "magnetic_order": "none"}, "notes_on_the_results": {"notes": ["The conductivity isn't settled, since in displacements as large as thermal motion's at 600 K the cubic forces are 38.5% of the harmonic ones, and we trust force constants of the lattice at rest only up to 30%. The fitted force constants give no imaginary phonon.", "Its phonons' widths are on average 19.0% of their frequencies, counting none as over 100%, where we trust this perturbation theory only up to 8%. Without four-phonon scattering, whose calculated rates are unsure once they are so high, the mean width would be 12.1%. The solution itself came to 0.51 W/(m K), as a mean over directions. That and the figures below may be far off, and count as no values. In our tests, crystals that were too anharmonic mostly came out at 0.4 to 0.9 times their measured conductivities, but CuI at 4 times. The force constants were fitted to the forces in 70 randomly displaced supercells, with Born charges found by perturbation theory with r²SCAN.", "By direction, the solution came to 0.55 W/(m K) along a, 0.51 along b and 0.45 along c, and its principal values are 0.45, 0.51 and 0.58. The lowest lies 8° from c.", "The heat capacity is 1.71 MJ/(m³ K). In displacements as large as classical thermal motion's, the cubic forces are 38% of the harmonic ones. The strongest bonds set that figure, which says little of a loosely held atom. Over all the modes, most of which carry little heat, the phonons' widths are on average 19.0% of their frequencies, and would be 12.1% without four-phonon scattering. Four-phonon collisions make 30% of the scattering of those that carry the heat.", "Half of the heat is carried by phonons below 25 cm⁻¹, and nine tenths below 93, in a spectrum that reaches 656 and whose widest gap runs from 272 to 583. Half is carried by free paths of over 5.2 nm, in modes that hold 0.54% of the heat capacity. Half is carried by phonons that are faster than 1.6 km/s, and half by those that live longer than 2.6 ps. These medians follow whichever modes still carry the heat, so more scattering can raise them.", "By frequency, in steps of 20 cm⁻¹ from zero, the shares of the heat are 29, 44, 8, 5, 6, 3 and 1%, with 5% above 140. By branch, counted from the lowest at each wavevector, the first 6 carry 20, 29, 23, 3, 1 and 1%, and the other 66 together 23%.", "These are the 8 modes with the largest shares of the heat on this mesh of 225 wavevectors, each with its number of equivalent wavevectors, its frequency, speed and lifetime, and their joint share: branch 3 at q = (1/9, 0, 0), ×2, 20 cm⁻¹, 3.4 km/s, 8.3 ps, 4.7%; branch 2 at q = (0, 1/5, 0), ×2, 13 cm⁻¹, 1.8 km/s, 14 ps, 2.8%; branch 2 at q = (0, 0, 1/5), ×2, 14 cm⁻¹, 1.9 km/s, 12 ps, 2.7%; branch 3 at q = (0, 0, 1/5), ×2, 24 cm⁻¹, 3.1 km/s, 4.4 ps, 2.7%; branch 3 at q = (0, 1/5, 0), ×2, 21 cm⁻¹, 2.9 km/s, 4.6 ps, 2.5%; branch 3 at q = (1/9, 0, −1/5), ×2, 23 cm⁻¹, 3.0 km/s, 4.5 ps, 2.5%; branch 2 at q = (1/9, 0, −1/5), ×2, 13 cm⁻¹, 1.9 km/s, 9.9 ps, 2.3%; branch 3 at q = (1/9, 1/5, 0), ×4, 29 cm⁻¹, 3.0 km/s, 2.6 ps, 2.3%. The modes nearest Γ also stand for the longer waves that the mesh misses, so their shares, and those of the lowest frequencies, depend on the mesh. The four-phonon rates are sampled at random, so the lifetime and share of a mode that is scattered mostly that way can be far off.", "It would be 20% higher without four-phonon scattering, the same with one isotope of each element, and the same by relaxation times. Tunnelling between modes gives 62% of it, or 0.32 W/(m K), which is left out of the shares of the heat above. Our own correction for the longest sound waves, which phono3py's mesh samples poorly, gives 7% of the conductivity. In grains of 100 nm, whose walls scatter every phonon, it is 0.49 W/(m K), or 96% as much. That includes 0.32 W/(m K) of tunnelling, which was calculated again with the walls' scattering added to the modes' widths. Of the heat in those grains, tunnelling aside, half is carried below 27 cm⁻¹ and nine tenths below 97, and the lowest three branches carry 69%. With tunnelling, the conductivity within such a grain is 0.53 W/(m K) along a, 0.49 along b and 0.43 along c. Tunnelling isn't calculated again for the mean values without four-phonon scattering and with one isotope of each element, but is held at 0.32 W/(m K).", "By the fitted force constants, the lowest optical mode at Γ is 40 cm⁻¹, with 88% of its kinetic energy on Rb (39% on Rb2 and 36% on Rb1); and the lowest mode of the waves that double the cell, at q = (1/2, 1/2, 1/2), is 27 cm⁻¹, with 75% of its kinetic energy on Rb (32% on Rb1 and 25% on Rb2), 13% on O and 12% on Cu. Under 40 cm⁻¹ the fit can be off by tens of cm⁻¹, and can hide a weak instability. A mode can be low because its atoms are heavy, so these shares needn't show which atom is held most loosely.", "At 600 K its phonons are strongly damped. Heat then also shifts their frequencies, which is left out, and can change the value by a third or more.", "A separate calculation of its harmonic spectrum, by frozen waves, found no imaginary mode at its own wavevectors."]}, "run_times": {"this_property": ["Drawing of randomly displaced supercells: 4 s on 4 vCPUs (AMD EPYC).", "r²SCAN single point, 74 runs: from 7 s (72 atoms, 4 k-points) to 1.9 min (120 atoms, 9 k-points) on 16 vCPUs, summing to 41 min.", "r²SCAN DFPT permittivity and Born charges with their ground state (24 atoms, 24 k-points, further k-points of its own for the field's response): 24 s on 16 vCPUs (AMD EPYC).", "phono3py and FourPhonon, phonon Boltzmann transport with three-phonon scattering and randomly sampled four-phonon processes, after a fit of force constants to given forces (24 atoms, 225 three-phonon q-points): 5.2 min on 16 vCPUs (AMD EPYC).", "Together these used 13 vCPU-hours."]}}